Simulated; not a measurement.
{"material": "TaIr on CdSe(000-1)", "family": "metallic compounds on III–V and II–VI semiconductors", "design": {"semiconductor": "CdSe", "face": "(000-1)", "contact": "TaIr"}, "name": "TaIr on CdSe(000-1)", "semiconductor": "CdSe", "semiconductor_face": "(000-1)", "contact": "TaIr", "contact_structure": "relaxed from COD 1523600", "contact_space_group": "Pmma", "spin": "none, so any magnetic order is left out", "terminating_element": null, "segregated_element": null, "method": "Periodic cells of alternating semiconductor and contact, each with two interfaces and its own orientation of the contact, which takes the strain. The learned potential PET-MAD chose each cell's endings and arrangement. Our DFT code then relaxed all but the semiconductor's middle in r²SCAN (PAW, 480 eV). A barrier joins r²SCAN's Fermi level to the bulk's HSE06 band edges through the electrostatic potential in that middle, with spin–orbit coupling in the valence edge. It is the named face's, and the interface energy is the mean of that face's and the opposite one's. The interface energy is against the bulk semiconductor and the strained contact, whose strain energy is the learned potential's, at the chemical potentials given, which are in the middle of any range that is left free, and against the pure element for any added atoms. That with no reservoir has each cell at the potentials that favour it least, of those that the two crystals allow. A relaxation has settled once its forces are under 0.12 eV/Å and the next step promises under 0.03 eV, or once they are under 0.35 eV/Å and two steps have gained under 0.03 eV.", "check_against_measurements": {"summary": "This method failed its comparison with measurements on such contacts. Against 47 published barriers of cleanly laid contacts on III–V crystals, nearly all pure metals and two on an antimony-covered face, it was 0.30 eV off (root mean square), and 0.19 eV too low on average. The difference between two contacts on one crystal was 0.22 eV off, which is worse than the 0.17 eV of predicting none, though the difference between two semiconductors under one metal did beat that. These compounds, the ordered alloys and interface energies are unchecked. So these values are this method's, and aren't known to be a real contact's.", "properties": {}}, "notes": ["on this polar face the barrier is rough, as the potential's slope in the semiconductor's middle is followed in a straight line to the face", "every interface is clean and at 0 K; the search lets the outer 3 to 4 Å of each crystal mix, which for a reactive metal can take up most or all of the contact, as that may be only 11 Å thick", "the search is short and can miss the lowest arrangement, and the barriers have no image lowering or band bending", "the k-mesh is shifted to leave out the zone's centre, so states at a band's very edge aren't sampled; a negative barrier means that the Fermi level lies in the band, and its size is rough", "VASP supplied the band edges' small steps from the k-mesh to the true extrema, and the spin–orbit shift", "the search could add or remove outer atoms, so the element that meets the contact needn't be the one that usually ends this face", "the comparison with measurements above has no II–VI crystal; in a separate one, electron barriers on ZnS, ZnTe and CdTe were nearly 0.4 eV too low"], "caution": "Some of these results are doubtful; see the notes after them.", "electron_barrier_eV": 0.02, "hole_barrier_eV": 1.39, "hse06_band_gap_eV": 1.41, "interface_energy_J_per_m2": 0.84, "interface_energy_with_no_reservoir_J_per_m2": 1.36, "values_are": "means over the cells", "cells_without_a_result": 0, "barrier_standard_error_eV": 0.1, "barrier_standard_error_is": "from the 0.14 eV by which such a contact's cells usually scatter", "chemical_potentials_against_the_elements_eV": {"Cd": -0.76, "Se": -0.76, "Ta": -0.64, "Ir": -0.64}, "cells": [{"contact_face": "(100)", "contact_strains_percent": [2.1, -0.6], "area_angstrom2": 98.1, "formula": "Cd41Ir42Se50Ta42", "electron_barrier_eV": 0.03, "hole_barrier_eV": 1.38, "interface_energy_J_per_m2": 0.82, "rough_electron_barrier_at_the_opposite_face_eV": -0.24, "depth_of_the_deepest_atom_whose_bonding_differs_from_the_bulks_angstrom": 3.6, "k_mesh": [4, 2, 1], "largest_force_eV_per_angstrom": 0.078, "relaxation_settled": true, "thickest_mixed_layer_angstrom": 0.0, "contact_atoms": 84, "contact_atoms_over_3.6_angstrom_from_the_semiconductors": 56, "structure_from_the_learned_potential": {"lattice_angstrom": [[6.519, 3.764, 0.0], [-6.519, 11.292, 0.0], [0.089, 4.967, 39.663]], "species": ["Ta", "Ir", "Ta", "Ir", "Ir", "Ta", "Ta", "Ir", "Ta", "Ir", "Ta", "Ir", "Ta", "Ir", "Ir", "Ir", "Ir", "Ir", "Ir", "Ir", "Ir", "Ta", "Ta", "Ta", "Ta", "Ta", "Ta", "Ta", "Se", "Se", "Se", "Se", "Se", "Se", "Se", "Se", "Cd", "Cd", "Cd", "Cd", "Cd", "Cd", "Se", "Se", "Se", "Se", "Se", "Se", "Cd", "Cd", "Cd", "Cd", "Cd", "Cd", "Se", "Se", "Se", "Se", "Se", "Se", "Cd", "Cd", "Cd", "Cd", "Cd", "Cd", "Se", "Se", "Se", "Se", "Se", "Se", "Cd", "Cd", "Cd", "Cd", "Cd", "Cd", "Se", "Se", "Se", "Se", "Se", "Se", "Cd", "Cd", "Cd", "Cd", "Cd", "Cd", "Se", "Se", "Se", "Se", "Se", "Se", "Cd", "Cd", "Cd", "Cd", "Cd", "Cd", "Se", "Se", "Se", "Se", "Se", "Se", "Cd", "Cd", "Cd", "Cd", "Cd", "Se", "Se", "Se", "Se", "Se", "Se", "Ta", "Ta", "Ta", "Ta", "Ta", "Ta", "Ta", "Ir", "Ir", "Ir", "Ir", "Ir", "Ir", "Ir", "Ir", "Ta", "Ir", "Ta", "Ir", "Ir", "Ir", "Ta", "Ta", "Ir", "Ir", "Ta", "Ta", "Ta", "Ta", "Ta", "Ta", "Ta", "Ta", "Ta", "Ta", "Ir", "Ir", "Ir", "Ir", "Ir", "Ir", "Ir", "Ir", "Ir", "Ir", "Ir", "Ir", "Ir", "Ir", "Ta", "Ta", "Ta", "Ta", "Ta", "Ta", "Ta"], "cartesian_positions_angstrom": [[1.23, 11.767, -16.261], [1.236, 4.219, -16.076], [4.0, 4.779, -16.189], [-1.446, 11.182, -16.02], [0.31, 1.539, -16.096], [3.081, 2.133, -16.202], [-4.359, 10.766, -16.216], [-2.537, 8.519, -16.048], [0.231, 8.952, -16.16], [-0.566, 13.885, -16.029], [-1.673, 3.713, -16.12], [2.116, 6.926, -16.011], [-0.743, 6.353, -16.059], [3.072, 9.592, -15.98], [0.892, 10.396, -14.085], [4.929, 5.944, -14.016], [-3.483, 11.903, -14.047], [-4.393, 9.201, -14.059], [4.119, 3.229, -13.992], [-0.481, 4.765, -13.956], [0.312, 7.525, -13.858], [-1.744, 9.738, -13.728], [2.237, 5.389, -13.72], [-6.229, 11.39, -13.709], [-0.71, 12.463, -13.633], [1.233, 2.697, -13.714], [-2.582, 7.004, -13.598], [3.052, 8.153, -13.57], [0.912, 13.426, -11.861], [2.804, 3.594, -11.892], [-2.244, 11.463, -11.832], [-1.082, 8.225, -11.859], [-1.634, 5.014, -11.845], [2.076, 10.172, -11.948], [-0.274, 1.753, -11.799], [1.79, 6.827, -11.735], [-4.396, 7.544, -9.339], [0.003, 0.066, -9.445], [0.066, 7.507, -9.313], [4.363, 7.567, -9.349], [2.242, 3.763, -9.196], [-2.159, 11.265, -9.117], [-0.002, 12.617, -8.455], [2.16, 1.242, -8.439], [2.196, 8.805, -8.435], [-2.186, 8.728, -8.457], [4.387, 5.077, -8.454], [0.046, 5.008, -8.448], [0.0, 12.546, -5.757], [2.173, 1.255, -5.757], [2.173, 8.782, -5.757], [-2.173, 8.782, -5.757], [4.346, 5.018, -5.757], [0.0, 5.018, -5.757], [2.173, 11.292, -4.877], [-2.173, 11.292, -4.877], [4.346, 7.528, -4.877], [0.0, 7.528, -4.877], [0.0, 0.0, -4.877], [2.173, 3.764, -4.877], [2.173, 11.292, -2.212], [-2.173, 11.292, -2.212], [4.346, 7.528, -2.212], [0.0, 7.528, -2.212], [0.0, 0.0, -2.212], [2.173, 3.764, -2.212], [0.0, 12.546, -1.332], [2.173, 1.255, -1.332], [2.173, 8.782, -1.332], [-2.173, 8.782, -1.332], [4.346, 5.018, -1.332], [0.0, 5.018, -1.332], [0.0, 12.546, 1.332], [2.173, 1.255, 1.332], [2.173, 8.782, 1.332], [-2.173, 8.782, 1.332], [4.346, 5.018, 1.332], [0.0, 5.018, 1.332], [2.173, 11.292, 2.212], [-2.173, 11.292, 2.212], [4.346, 7.528, 2.212], [0.0, 7.528, 2.212], [0.0, 0.0, 2.212], [2.173, 3.764, 2.212], [2.173, 11.292, 4.877], [-2.173, 11.292, 4.877], [4.346, 7.528, 4.877], [0.0, 7.528, 4.877], [0.0, 0.0, 4.877], [2.173, 3.764, 4.877], [0.0, 12.546, 5.757], [2.173, 1.255, 5.757], [2.173, 8.782, 5.757], [-2.173, 8.782, 5.757], [4.346, 5.018, 5.757], [0.0, 5.018, 5.757], [-0.036, 12.625, 8.389], [2.304, 1.126, 8.411], [1.945, 8.797, 8.373], [-2.03, 8.581, 8.347], [4.265, 5.074, 8.412], [0.033, 5.016, 8.433], [0.023, 7.422, 9.453], [4.217, 7.646, 9.198], [-4.376, 7.634, 9.269], [-0.02, 0.115, 9.306], [-2.007, 11.096, 9.305], [2.255, 3.6, 9.395], [-1.361, 10.042, 11.689], [3.688, 8.325, 11.68], [-4.695, 8.336, 11.761], [6.13, 4.451, 11.847], [2.647, 3.061, 11.942], [1.16, 9.242, 12.269], [-3.882, 11.061, 12.347], [-2.116, 7.338, 12.331], [-0.396, 3.686, 12.336], [-0.745, 12.898, 12.409], [2.289, 5.921, 12.415], [2.603, 10.274, 14.269], [-3.052, 9.195, 14.28], [-2.22, 11.844, 14.314], [1.655, 7.633, 14.303], [0.759, 4.904, 14.312], [-0.183, 2.152, 14.419], [5.235, 3.233, 14.43], [0.716, 12.408, 14.452], [-0.259, 9.736, 14.456], [-2.011, 4.323, 14.441], [3.601, 5.374, 14.484], [-1.033, 7.001, 14.49], [2.532, 2.723, 14.587], [-4.996, 11.358, 14.584], [-4.004, 8.012, 16.555], [-0.289, 11.204, 16.654], [1.602, 9.102, 16.616], [3.501, 6.961, 16.644], [-3.093, 10.684, 16.638], [-0.212, 3.694, 16.633], [0.693, 6.402, 16.615], [-2.106, 5.847, 16.647], [-1.2, 8.541, 16.663], [-2.141, 13.364, 16.675], [5.303, 4.791, 16.681], [0.655, 13.87, 16.733], [2.576, 4.278, 16.734], [1.627, 1.511, 16.813], [5.478, 3.214, 18.991], [-0.134, 2.15, 19.004], [0.808, 4.842, 18.958], [2.687, 10.231, 18.918], [1.758, 7.531, 18.917], [-2.898, 9.13, 18.939], [-1.95, 11.799, 18.96], [2.71, 2.691, 18.998], [3.628, 5.384, 18.988], [-1.959, 4.301, 18.942], [-0.084, 9.661, 18.969], [-1.023, 6.982, 18.968], [0.85, 12.334, 18.995], [-4.745, 11.261, 19.002], [-0.759, 12.896, 21.28], [0.186, 0.527, 21.26], [1.104, 3.246, 21.241], [2.923, 8.641, 21.197], [2.011, 5.953, 21.218], [-2.646, 7.547, 21.251], [-1.689, 10.225, 21.265], [3.948, 3.785, 21.264], [4.845, 6.452, 21.274], [-0.76, 5.354, 21.246], [1.105, 10.775, 21.295], [0.16, 8.062, 21.261], [-4.431, 9.679, 21.26], [-3.482, 12.36, 21.216]]}, "structure_relaxed_in_r2scan": {"lattice_angstrom": [[6.519, 3.764, 0.0], [-6.519, 11.292, 0.0], [-0.052, 4.995, 39.588]], "species": ["Ta", "Ir", "Ta", "Ir", "Ir", "Ta", "Ta", "Ir", "Ta", "Ir", "Ta", "Ir", "Ta", "Ir", "Ir", "Ir", "Ir", "Ir", "Ir", "Ir", "Ir", "Ta", "Ta", "Ta", "Ta", "Ta", "Ta", "Ta", "Se", "Se", "Se", "Se", "Se", "Se", "Se", "Se", "Cd", "Cd", "Cd", "Cd", "Cd", "Cd", "Se", "Se", "Se", "Se", "Se", "Se", "Cd", "Cd", "Cd", "Cd", "Cd", "Cd", "Se", "Se", "Se", "Se", "Se", "Se", "Cd", "Cd", "Cd", "Cd", "Cd", "Cd", "Se", "Se", "Se", "Se", "Se", "Se", "Cd", "Cd", "Cd", "Cd", "Cd", "Cd", "Se", "Se", "Se", "Se", "Se", "Se", "Cd", "Cd", "Cd", "Cd", "Cd", "Cd", "Se", "Se", "Se", "Se", "Se", "Se", "Cd", "Cd", "Cd", "Cd", "Cd", "Cd", "Se", "Se", "Se", "Se", "Se", "Se", "Cd", "Cd", "Cd", "Cd", "Cd", "Se", "Se", "Se", "Se", "Se", "Se", "Ta", "Ta", "Ta", "Ta", "Ta", "Ta", "Ta", "Ir", "Ir", "Ir", "Ir", "Ir", "Ir", "Ir", "Ir", "Ta", "Ir", "Ta", "Ir", "Ir", "Ir", "Ta", "Ta", "Ir", "Ir", "Ta", "Ta", "Ta", "Ta", "Ta", "Ta", "Ta", "Ta", "Ta", "Ta", "Ir", "Ir", "Ir", "Ir", "Ir", "Ir", "Ir", "Ir", "Ir", "Ir", "Ir", "Ir", "Ir", "Ir", "Ta", "Ta", "Ta", "Ta", "Ta", "Ta", "Ta"], "cartesian_positions_angstrom": [[1.417, 11.571, -16.194], [1.543, 4.154, -15.959], [4.324, 4.792, -16.214], [-1.315, 11.162, -15.988], [0.623, 1.458, -15.981], [3.355, 2.043, -16.268], [-4.184, 10.603, -16.237], [-2.386, 8.49, -16.017], [0.451, 8.882, -16.032], [-0.385, 13.842, -15.992], [-1.282, 3.77, -16.129], [2.467, 6.863, -15.826], [-0.454, 6.392, -15.998], [3.34, 9.537, -15.827], [0.829, 10.434, -13.955], [4.779, 6.07, -14.005], [-3.683, 11.97, -14.088], [-4.401, 9.2, -14.055], [4.045, 3.28, -14.071], [-0.354, 4.802, -13.868], [0.469, 7.53, -13.71], [-1.75, 9.789, -13.706], [2.217, 5.387, -13.542], [-6.344, 11.387, -13.621], [-0.757, 12.522, -13.628], [1.161, 2.683, -13.595], [-2.514, 7.113, -13.543], [3.098, 8.236, -13.414], [0.892, 13.427, -11.829], [2.848, 3.517, -11.837], [-2.431, 11.557, -11.92], [-1.005, 8.366, -11.814], [-1.53, 5.187, -11.811], [2.122, 10.237, -11.903], [-0.482, 1.821, -11.777], [1.893, 6.825, -11.504], [-4.479, 7.555, -9.309], [-0.076, 0.022, -9.531], [0.019, 7.465, -9.293], [4.206, 7.486, -9.488], [2.136, 3.781, -9.15], [-2.281, 11.26, -9.169], [-0.112, 12.591, -8.44], [2.05, 1.232, -8.428], [2.134, 8.811, -8.394], [-2.245, 8.726, -8.441], [4.329, 5.043, -8.425], [-0.1, 4.958, -8.426], [0.0, 12.546, -5.757], [2.173, 1.255, -5.757], [2.173, 8.782, -5.757], [-2.173, 8.782, -5.757], [4.346, 5.018, -5.757], [0.0, 5.018, -5.757], [2.173, 11.292, -4.877], [-2.173, 11.292, -4.877], [4.346, 7.528, -4.877], [0.0, 7.528, -4.877], [0.0, 0.0, -4.877], [2.173, 3.764, -4.877], [2.173, 11.292, -2.212], [-2.173, 11.292, -2.212], [4.346, 7.528, -2.212], [0.0, 7.528, -2.212], [0.0, 0.0, -2.212], [2.173, 3.764, -2.212], [0.0, 12.546, -1.332], [2.173, 1.255, -1.332], [2.173, 8.782, -1.332], [-2.173, 8.782, -1.332], [4.346, 5.018, -1.332], [0.0, 5.018, -1.332], [0.0, 12.546, 1.332], [2.173, 1.255, 1.332], [2.173, 8.782, 1.332], [-2.173, 8.782, 1.332], [4.346, 5.018, 1.332], [0.0, 5.018, 1.332], [2.173, 11.292, 2.212], [-2.173, 11.292, 2.212], [4.346, 7.528, 2.212], [0.0, 7.528, 2.212], [0.0, 0.0, 2.212], [2.173, 3.764, 2.212], [2.173, 11.292, 4.877], [-2.173, 11.292, 4.877], [4.346, 7.528, 4.877], [0.0, 7.528, 4.877], [0.0, 0.0, 4.877], [2.173, 3.764, 4.877], [0.0, 12.546, 5.757], [2.173, 1.255, 5.757], [2.173, 8.782, 5.757], [-2.173, 8.782, 5.757], [4.346, 5.018, 5.757], [0.0, 5.018, 5.757], [-0.141, 12.654, 8.425], [2.203, 1.148, 8.444], [1.904, 8.858, 8.393], [-2.093, 8.62, 8.374], [4.227, 5.113, 8.409], [0.022, 5.029, 8.461], [-0.02, 7.453, 9.426], [4.185, 7.682, 9.155], [-4.449, 7.678, 9.252], [-0.112, 0.142, 9.365], [-2.12, 11.123, 9.343], [2.229, 3.629, 9.39], [-1.412, 10.096, 11.763], [3.712, 8.366, 11.674], [-4.695, 8.313, 11.81], [5.623, 4.553, 11.848], [2.634, 3.053, 11.995], [1.149, 9.252, 12.284], [-3.998, 11.079, 12.541], [-2.142, 7.38, 12.366], [-0.32, 3.709, 12.243], [-0.727, 12.897, 12.384], [2.249, 5.957, 12.33], [2.584, 10.22, 14.305], [-3.065, 9.241, 14.361], [-2.191, 11.817, 14.343], [1.719, 7.605, 14.28], [0.817, 5.023, 14.297], [-0.207, 2.242, 14.358], [5.208, 3.114, 14.421], [0.728, 12.376, 14.501], [-0.285, 9.725, 14.482], [-1.999, 4.333, 14.383], [3.687, 5.343, 14.331], [-1.04, 6.999, 14.506], [2.468, 2.747, 14.666], [-5.208, 11.42, 14.701], [-3.957, 7.974, 16.592], [-0.282, 11.155, 16.723], [1.643, 9.084, 16.598], [3.551, 6.946, 16.605], [-3.092, 10.676, 16.671], [-0.141, 3.672, 16.553], [0.717, 6.377, 16.62], [-2.029, 5.759, 16.659], [-1.128, 8.515, 16.712], [-2.126, 13.357, 16.692], [5.447, 4.734, 16.573], [0.733, 13.73, 16.832], [2.702, 4.36, 16.732], [1.74, 1.517, 16.908], [5.534, 3.202, 18.962], [-0.07, 2.138, 18.964], [0.878, 4.816, 18.915], [2.739, 10.209, 18.911], [1.812, 7.515, 18.881], [-2.858, 9.117, 18.958], [-1.91, 11.798, 18.978], [2.767, 2.685, 19.022], [3.739, 5.362, 18.939], [-1.885, 4.269, 18.918], [-0.026, 9.641, 18.997], [-0.97, 6.956, 18.968], [0.912, 12.298, 19.056], [-4.691, 11.233, 19.058], [-0.663, 12.878, 21.283], [0.262, 0.492, 21.25], [1.199, 3.192, 21.228], [3.052, 8.609, 21.18], [2.135, 5.899, 21.158], [-2.538, 7.533, 21.237], [-1.585, 10.209, 21.26], [4.068, 3.738, 21.22], [4.997, 6.422, 21.206], [-0.608, 5.336, 21.204], [1.23, 10.725, 21.366], [0.308, 8.02, 21.251], [-4.345, 9.635, 21.352], [-3.4, 12.3, 21.233]]}}, {"contact_face": "(100)", "contact_strains_percent": [3.2, 0.4], "area_angstrom2": 114.5, "formula": "Cd48Ir72Se57Ta72", "electron_barrier_eV": 0.02, "hole_barrier_eV": 1.4, "interface_energy_J_per_m2": 0.86, "rough_electron_barrier_at_the_opposite_face_eV": -0.38, "k_mesh": [4, 4, 1], "largest_force_eV_per_angstrom": 0.109, "relaxation_settled": true, "thickest_mixed_layer_angstrom": 0.0, "contact_atoms": 144, "contact_atoms_over_3.6_angstrom_from_the_semiconductors": 112, "structure_from_the_learned_potential": {"lattice_angstrom": [[8.692, 7.528, 0.0], [-10.865, 3.764, 0.0], [4.708, -1.46, 46.243]], "species": ["Ta", "Ta", "Ta", "Ta", "Ta", "Ta", "Ta", "Ta", "Ir", "Ir", "Ir", "Ir", "Ir", "Ir", "Ir", "Ir", "Ir", "Ir", "Ir", "Ir", "Ir", "Ir", "Ir", "Ir", "Ta", "Ta", "Ta", "Ta", "Ta", "Ta", "Ta", "Ta", "Se", "Se", "Se", "Se", "Se", "Se", "Se", "Se", "Cd", "Cd", "Cd", "Cd", "Cd", "Cd", "Cd", "Se", "Se", "Se", "Se", "Se", "Se", "Se", "Cd", "Cd", "Cd", "Cd", "Cd", "Cd", "Cd", "Se", "Se", "Se", "Se", "Se", "Se", "Se", "Cd", "Cd", "Cd", "Cd", "Cd", "Cd", "Cd", "Se", "Se", "Se", "Se", "Se", "Se", "Se", "Cd", "Cd", "Cd", "Cd", "Cd", "Cd", "Cd", "Se", "Se", "Se", "Se", "Se", "Se", "Se", "Cd", "Cd", "Cd", "Cd", "Cd", "Cd", "Cd", "Se", "Se", "Se", "Se", "Se", "Se", "Se", "Cd", "Cd", "Cd", "Cd", "Cd", "Cd", "Cd", "Se", "Se", "Se", "Se", "Se", "Se", "Se", "Cd", "Cd", "Cd", "Cd", "Cd", "Cd", "Se", "Se", "Se", "Se", "Se", "Se", "Se", "Ta", "Ta", "Ta", "Ta", "Ta", "Ta", "Ta", "Ta", "Ir", "Ir", "Ir", "Ir", "Ir", "Ir", "Ir", "Ir", "Ir", "Ta", "Ta", "Ir", "Ir", "Ir", "Ir", "Ir", "Ta", "Ta", "Ir", "Ir", "Ta", "Ta", "Ta", "Ta", "Ta", "Ta", "Ta", "Ta", "Ta", "Ta", "Ta", "Ta", "Ir", "Ir", "Ir", "Ir", "Ir", "Ir", "Ir", "Ir", "Ir", "Ir", "Ir", "Ir", "Ir", "Ir", "Ir", "Ir", "Ta", "Ta", "Ta", "Ta", "Ta", "Ta", "Ta", "Ta", "Ta", "Ta", "Ta", "Ta", "Ta", "Ta", "Ta", "Ta", "Ir", "Ir", "Ir", "Ir", "Ir", "Ir", "Ir", "Ir", "Ta", "Ta", "Ta", "Ta", "Ta", "Ta", "Ta", "Ta", "Ir", "Ir", "Ir", "Ir", "Ir", "Ir", "Ir", "Ir", "Ir", "Ir", "Ir", "Ir", "Ir", "Ir", "Ir", "Ir", "Ta", "Ta", "Ta", "Ta", "Ta", "Ta", "Ta", "Ta"], "cartesian_positions_angstrom": [[7.196, 6.408, -16.074], [0.137, 3.586, -16.07], [-0.948, 9.228, -16.067], [-2.581, 4.527, -16.06], [4.48, 7.345, -16.057], [2.86, 2.639, -16.061], [1.769, 8.283, -16.05], [-5.294, 5.457, -16.052], [2.304, 5.43, -15.994], [-4.764, 2.612, -15.989], [0.669, 0.725, -15.988], [-3.141, 7.315, -15.983], [-2.038, 1.693, -15.956], [-0.41, 6.395, -15.951], [5.023, 4.506, -15.946], [-7.475, 3.563, -15.942], [1.618, 3.462, -13.912], [-2.192, 10.053, -13.912], [3.25, 8.187, -13.896], [6.023, 7.409, -13.896], [-3.815, 5.365, -13.896], [-1.043, 4.587, -13.891], [-6.465, 6.445, -13.883], [0.585, 9.278, -13.88], [-1.639, 7.316, -13.664], [-0.508, 1.667, -13.664], [-3.263, 2.618, -13.66], [1.124, 6.342, -13.666], [-8.686, 4.486, -13.656], [-5.948, 3.522, -13.654], [3.818, 5.431, -13.656], [-4.312, 8.268, -13.654], [0.119, 7.89, -11.845], [-1.498, 3.262, -11.844], [-10.42, 3.89, -11.824], [5.547, 6.155, -11.815], [-6.961, 5.096, -11.806], [2.119, 4.798, -11.812], [-4.921, 2.0, -11.765], [-3.352, 6.742, -11.784], [4.376, 7.532, -9.549], [-6.474, 3.762, -9.357], [-4.35, 7.518, -9.303], [2.193, 3.807, -9.221], [-2.15, 3.767, -9.232], [0.027, 7.606, -9.14], [8.703, 7.575, -9.135], [-8.644, 5.059, -8.435], [4.387, 5.054, -8.461], [-4.329, 5.001, -8.449], [-2.195, 8.808, -8.432], [-2.212, 1.244, -8.458], [-0.002, 5.068, -8.434], [2.255, 8.795, -8.453], [-8.692, 5.018, -5.757], [4.346, 5.018, -5.757], [-4.346, 5.018, -5.757], [-2.173, 8.782, -5.757], [-2.173, 1.255, -5.757], [0.0, 5.018, -5.757], [2.173, 8.782, -5.757], [-6.519, 3.764, -4.877], [-4.346, 7.528, -4.877], [-2.173, 3.764, -4.877], [0.0, 7.528, -4.877], [0.0, 0.0, -4.877], [2.173, 3.764, -4.877], [4.346, 7.528, -4.877], [-6.519, 3.764, -2.212], [-4.346, 7.528, -2.212], [-2.173, 3.764, -2.212], [0.0, 7.528, -2.212], [0.0, 0.0, -2.212], [2.173, 3.764, -2.212], [4.346, 7.528, -2.212], [-8.692, 5.018, -1.332], [4.346, 5.018, -1.332], [-4.346, 5.018, -1.332], [-2.173, 8.782, -1.332], [-2.173, 1.255, -1.332], [0.0, 5.018, -1.332], [2.173, 8.782, -1.332], [-8.692, 5.018, 1.332], [4.346, 5.018, 1.332], [-4.346, 5.018, 1.332], [-2.173, 8.782, 1.332], [-2.173, 1.255, 1.332], [0.0, 5.018, 1.332], [2.173, 8.782, 1.332], [-6.519, 3.764, 2.212], [-4.346, 7.528, 2.212], [-2.173, 3.764, 2.212], [0.0, 7.528, 2.212], [0.0, 0.0, 2.212], [2.173, 3.764, 2.212], [4.346, 7.528, 2.212], [-6.519, 3.764, 4.877], [-4.346, 7.528, 4.877], [-2.173, 3.764, 4.877], [0.0, 7.528, 4.877], [0.0, 0.0, 4.877], [2.173, 3.764, 4.877], [4.346, 7.528, 4.877], [-8.692, 5.018, 5.757], [4.346, 5.018, 5.757], [-4.346, 5.018, 5.757], [-2.173, 8.782, 5.757], [-2.173, 1.255, 5.757], [0.0, 5.018, 5.757], [2.173, 8.782, 5.757], [-8.631, 4.966, 8.431], [4.245, 4.92, 8.419], [-4.209, 4.838, 8.368], [-2.249, 8.87, 8.374], [-2.187, 1.418, 8.376], [-0.155, 5.02, 8.407], [2.152, 8.657, 8.361], [-4.352, 7.429, 9.161], [-2.148, 3.768, 9.517], [-0.032, 0.108, 9.297], [4.416, 7.436, 9.28], [-6.391, 3.591, 9.315], [2.025, 3.732, 9.36], [-0.102, 7.656, 9.347], [-5.906, 2.342, 11.643], [-3.862, 6.975, 11.649], [-0.157, 0.981, 11.795], [-0.503, 8.623, 11.792], [4.893, 6.886, 11.796], [1.304, 3.612, 11.915], [-2.799, 1.921, 12.287], [-8.36, 3.804, 12.293], [-3.29, 9.544, 12.343], [4.172, 4.258, 12.358], [2.048, 7.255, 12.36], [-1.337, 5.966, 12.392], [-4.916, 4.737, 12.472], [0.358, 6.778, 14.308], [-2.3, 7.793, 14.301], [-5.032, 8.774, 14.298], [3.108, 5.854, 14.309], [-6.681, 4.077, 14.312], [-3.956, 3.123, 14.309], [-1.213, 2.27, 14.332], [1.524, 1.309, 14.338], [2.595, 8.831, 14.303], [-0.158, 9.721, 14.354], [5.318, 7.86, 14.375], [8.045, 6.995, 14.438], [-4.455, 6.03, 14.533], [0.929, 4.035, 14.553], [-7.223, 6.84, 14.555], [-1.799, 4.928, 14.612], [-5.497, 3.045, 16.546], [1.037, 8.726, 16.54], [3.759, 7.792, 16.545], [-0.052, 1.201, 16.569], [-3.848, 7.793, 16.587], [-8.222, 3.981, 16.58], [1.576, 5.889, 16.601], [-2.77, 2.113, 16.581], [-1.667, 9.671, 16.588], [6.469, 6.87, 16.599], [4.309, 4.968, 16.617], [-1.147, 6.843, 16.625], [-6.035, 5.901, 16.701], [-3.334, 4.97, 16.73], [2.151, 3.1, 16.735], [-0.591, 4.047, 16.77], [-4.986, 8.882, 18.88], [3.166, 6.071, 18.87], [-9.342, 5.094, 18.892], [0.442, 7.013, 18.874], [-1.204, 2.266, 18.906], [-2.283, 7.945, 18.884], [-3.926, 3.206, 18.891], [-6.629, 4.147, 18.88], [-4.445, 6.09, 18.952], [-7.153, 7.022, 18.932], [-0.107, 9.802, 18.865], [1.0, 4.22, 18.966], [-2.82, 10.759, 18.882], [-1.734, 5.144, 18.943], [5.32, 7.927, 18.868], [2.606, 8.866, 18.861], [-3.382, 9.135, 21.158], [4.768, 6.313, 21.155], [-7.725, 5.373, 21.169], [2.051, 7.25, 21.151], [0.422, 2.547, 21.173], [-0.664, 8.194, 21.156], [-2.296, 3.492, 21.174], [-5.014, 4.427, 21.172], [-5.554, 7.248, 21.195], [2.6, 4.428, 21.196], [-1.205, 11.016, 21.151], [-0.125, 5.37, 21.2], [6.938, 8.191, 21.156], [-2.844, 6.308, 21.199], [4.222, 9.135, 21.147], [1.511, 10.075, 21.143], [6.324, 6.41, 23.423], [3.608, 7.353, 23.418], [1.975, 2.634, 23.439], [0.892, 8.294, 23.417], [-0.742, 3.573, 23.44], [-1.825, 9.234, 23.422], [-3.46, 4.515, 23.439], [-6.175, 5.457, 23.437], [-3.982, 7.392, 23.431], [4.168, 4.569, 23.429], [-8.33, 3.617, 23.419], [1.452, 5.51, 23.427], [-0.181, 0.794, 23.422], [-1.265, 6.45, 23.43], [-2.899, 1.735, 23.422], [-5.615, 2.676, 23.42], [-5.556, 7.241, 25.677], [2.592, 4.42, 25.676], [-1.21, 11.004, 25.674], [-0.122, 5.359, 25.676], [6.941, 8.181, 25.675], [-2.838, 6.3, 25.677], [4.224, 9.123, 25.674], [1.506, 10.063, 25.672], [-3.381, 9.125, 25.695], [4.766, 6.298, 25.693], [-7.732, 5.35, 25.701], [2.052, 7.245, 25.691], [0.42, 2.532, 25.703], [-0.665, 8.18, 25.691], [-2.298, 3.467, 25.702], [-5.013, 4.414, 25.701], [-4.448, 6.036, 27.954], [-7.161, 6.992, 27.933], [-0.1, 9.814, 27.931], [0.983, 4.154, 27.956], [-2.82, 10.741, 27.956], [-1.727, 5.106, 27.936], [5.336, 7.931, 27.934], [2.615, 8.861, 27.951], [-4.998, 8.844, 27.965], [3.149, 6.019, 27.963], [-9.345, 5.076, 27.968], [0.433, 6.956, 27.963], [-1.198, 2.253, 27.971], [-2.277, 7.898, 27.964], [-3.91, 3.193, 27.969], [-6.628, 4.134, 27.966]]}, "structure_relaxed_in_r2scan": {"lattice_angstrom": [[8.692, 7.528, 0.0], [-10.865, 3.764, 0.0], [4.417, -1.947, 46.243]], "species": ["Ta", "Ta", "Ta", "Ta", "Ta", "Ta", "Ta", "Ta", "Ir", "Ir", "Ir", "Ir", "Ir", "Ir", "Ir", "Ir", "Ir", "Ir", "Ir", "Ir", "Ir", "Ir", "Ir", "Ir", "Ta", "Ta", "Ta", "Ta", "Ta", "Ta", "Ta", "Ta", "Se", "Se", "Se", "Se", "Se", "Se", "Se", "Se", "Cd", "Cd", "Cd", "Cd", "Cd", "Cd", "Cd", "Se", "Se", "Se", "Se", "Se", "Se", "Se", "Cd", "Cd", "Cd", "Cd", "Cd", "Cd", "Cd", "Se", "Se", "Se", "Se", "Se", "Se", "Se", "Cd", "Cd", "Cd", "Cd", "Cd", "Cd", "Cd", "Se", "Se", "Se", "Se", "Se", "Se", "Se", "Cd", "Cd", "Cd", "Cd", "Cd", "Cd", "Cd", "Se", "Se", "Se", "Se", "Se", "Se", "Se", "Cd", "Cd", "Cd", "Cd", "Cd", "Cd", "Cd", "Se", "Se", "Se", "Se", "Se", "Se", "Se", "Cd", "Cd", "Cd", "Cd", "Cd", "Cd", "Cd", "Se", "Se", "Se", "Se", "Se", "Se", "Se", "Cd", "Cd", "Cd", "Cd", "Cd", "Cd", "Se", "Se", "Se", "Se", "Se", "Se", "Se", "Ta", "Ta", "Ta", "Ta", "Ta", "Ta", "Ta", "Ta", "Ir", "Ir", "Ir", "Ir", "Ir", "Ir", "Ir", "Ir", "Ir", "Ta", "Ta", "Ir", "Ir", "Ir", "Ir", "Ir", "Ta", "Ta", "Ir", "Ir", "Ta", "Ta", "Ta", "Ta", "Ta", "Ta", "Ta", "Ta", "Ta", "Ta", "Ta", "Ta", "Ir", "Ir", "Ir", "Ir", "Ir", "Ir", "Ir", "Ir", "Ir", "Ir", "Ir", "Ir", "Ir", "Ir", "Ir", "Ir", "Ta", "Ta", "Ta", "Ta", "Ta", "Ta", "Ta", "Ta", "Ta", "Ta", "Ta", "Ta", "Ta", "Ta", "Ta", "Ta", "Ir", "Ir", "Ir", "Ir", "Ir", "Ir", "Ir", "Ir", "Ta", "Ta", "Ta", "Ta", "Ta", "Ta", "Ta", "Ta", "Ir", "Ir", "Ir", "Ir", "Ir", "Ir", "Ir", "Ir", "Ir", "Ir", "Ir", "Ir", "Ir", "Ir", "Ir", "Ir", "Ta", "Ta", "Ta", "Ta", "Ta", "Ta", "Ta", "Ta"], "cartesian_positions_angstrom": [[7.439, 6.813, -16.095], [0.374, 3.996, -16.104], [-0.715, 9.63, -16.096], [-2.342, 4.926, -16.096], [4.729, 7.751, -16.098], [3.095, 3.047, -16.099], [1.995, 8.691, -16.103], [-5.064, 5.866, -16.093], [2.551, 5.864, -15.88], [-4.525, 3.032, -15.866], [0.916, 1.158, -15.885], [-2.889, 7.759, -15.883], [-1.827, 2.04, -15.865], [-0.192, 6.745, -15.862], [5.244, 4.86, -15.856], [-7.252, 3.911, -15.851], [1.664, 3.304, -13.899], [-2.152, 9.884, -13.886], [3.296, 8.024, -13.893], [6.14, 7.459, -13.887], [-3.773, 5.213, -13.89], [-0.921, 4.643, -13.889], [-6.349, 6.52, -13.885], [0.715, 9.352, -13.888], [-1.559, 7.261, -13.576], [-0.442, 1.638, -13.586], [-3.168, 2.561, -13.567], [1.188, 6.329, -13.582], [-8.585, 4.459, -13.574], [-5.876, 3.492, -13.552], [3.926, 5.399, -13.566], [-4.24, 8.202, -13.551], [0.222, 7.962, -11.823], [-1.392, 3.29, -11.811], [-10.364, 3.722, -11.833], [5.674, 6.152, -11.775], [-6.843, 5.147, -11.766], [2.141, 4.643, -11.828], [-4.901, 1.808, -11.776], [-3.283, 6.534, -11.762], [4.386, 7.517, -9.55], [-6.491, 3.735, -9.351], [-4.387, 7.496, -9.383], [2.187, 3.75, -9.233], [-2.163, 3.79, -9.233], [0.02, 7.593, -9.121], [8.655, 7.526, -9.162], [-8.68, 5.008, -8.424], [4.368, 5.037, -8.454], [-4.349, 4.998, -8.422], [-2.229, 8.761, -8.422], [-2.218, 1.255, -8.438], [0.013, 5.053, -8.411], [2.255, 8.783, -8.421], [-8.692, 5.018, -5.757], [4.346, 5.018, -5.757], [-4.346, 5.018, -5.757], [-2.173, 8.782, -5.757], [-2.173, 1.255, -5.757], [0.0, 5.018, -5.757], [2.173, 8.782, -5.757], [-6.519, 3.764, -4.877], [-4.346, 7.528, -4.877], [-2.173, 3.764, -4.877], [0.0, 7.528, -4.877], [0.0, 0.0, -4.877], [2.173, 3.764, -4.877], [4.346, 7.528, -4.877], [-6.519, 3.764, -2.212], [-4.346, 7.528, -2.212], [-2.173, 3.764, -2.212], [0.0, 7.528, -2.212], [0.0, 0.0, -2.212], [2.173, 3.764, -2.212], [4.346, 7.528, -2.212], [-8.692, 5.018, -1.332], [4.346, 5.018, -1.332], [-4.346, 5.018, -1.332], [-2.173, 8.782, -1.332], [-2.173, 1.255, -1.332], [0.0, 5.018, -1.332], [2.173, 8.782, -1.332], [-8.692, 5.018, 1.332], [4.346, 5.018, 1.332], [-4.346, 5.018, 1.332], [-2.173, 8.782, 1.332], [-2.173, 1.255, 1.332], [0.0, 5.018, 1.332], [2.173, 8.782, 1.332], [-6.519, 3.764, 2.212], [-4.346, 7.528, 2.212], [-2.173, 3.764, 2.212], [0.0, 7.528, 2.212], [0.0, 0.0, 2.212], [2.173, 3.764, 2.212], [4.346, 7.528, 2.212], [-6.519, 3.764, 4.877], [-4.346, 7.528, 4.877], [-2.173, 3.764, 4.877], [0.0, 7.528, 4.877], [0.0, 0.0, 4.877], [2.173, 3.764, 4.877], [4.346, 7.528, 4.877], [-8.692, 5.018, 5.757], [4.346, 5.018, 5.757], [-4.346, 5.018, 5.757], [-2.173, 8.782, 5.757], [-2.173, 1.255, 5.757], [0.0, 5.018, 5.757], [2.173, 8.782, 5.757], [-8.63, 4.994, 8.457], [4.271, 4.943, 8.456], [-4.228, 4.865, 8.398], [-2.236, 8.894, 8.406], [-2.175, 1.44, 8.398], [-0.123, 5.031, 8.434], [2.127, 8.673, 8.382], [-4.34, 7.447, 9.176], [-2.14, 3.801, 9.494], [-0.024, 0.138, 9.321], [4.411, 7.482, 9.253], [-6.413, 3.613, 9.297], [2.058, 3.753, 9.378], [-0.108, 7.647, 9.367], [-5.878, 2.366, 11.682], [-3.965, 7.075, 11.734], [-0.134, 1.005, 11.867], [-0.506, 8.654, 11.841], [4.931, 6.961, 11.796], [1.41, 3.583, 12.004], [-2.798, 1.975, 12.325], [-8.334, 3.8, 12.321], [-3.239, 9.588, 12.334], [4.18, 4.39, 12.384], [2.047, 7.316, 12.385], [-1.353, 5.994, 12.561], [-4.914, 4.777, 12.49], [0.352, 6.864, 14.371], [-2.306, 7.874, 14.349], [-4.987, 8.87, 14.338], [3.151, 5.954, 14.364], [-6.668, 4.124, 14.336], [-4.032, 3.171, 14.347], [-1.211, 2.258, 14.415], [1.601, 1.322, 14.394], [2.594, 8.843, 14.409], [-0.155, 9.713, 14.45], [5.307, 7.887, 14.408], [8.065, 7.06, 14.439], [-4.463, 6.104, 14.567], [0.914, 4.035, 14.619], [-7.232, 6.903, 14.562], [-1.847, 4.827, 14.699], [-5.498, 3.087, 16.617], [1.047, 8.825, 16.628], [3.827, 7.887, 16.625], [-0.042, 1.255, 16.614], [-3.854, 7.843, 16.661], [-8.223, 4.019, 16.634], [1.58, 5.919, 16.645], [-2.771, 2.194, 16.591], [-1.719, 9.774, 16.641], [6.484, 6.968, 16.639], [4.31, 5.03, 16.643], [-1.145, 6.883, 16.656], [-6.07, 5.924, 16.743], [-3.39, 5.133, 16.786], [2.228, 3.152, 16.793], [-0.514, 4.208, 16.854], [-4.998, 8.923, 18.897], [3.153, 6.113, 18.902], [-9.343, 5.128, 18.928], [0.44, 7.034, 18.92], [-1.203, 2.316, 18.917], [-2.281, 7.959, 18.921], [-3.938, 3.266, 18.916], [-6.644, 4.193, 18.928], [-4.455, 6.14, 19.021], [-7.146, 7.08, 19.014], [-0.124, 9.822, 18.909], [1.007, 4.249, 19.03], [-2.827, 10.805, 18.932], [-1.745, 5.174, 19.008], [5.335, 8.0, 18.92], [2.606, 8.9, 18.919], [-3.396, 9.15, 21.168], [4.756, 6.336, 21.167], [-7.73, 5.414, 21.213], [2.041, 7.281, 21.188], [0.414, 2.58, 21.208], [-0.676, 8.222, 21.189], [-2.306, 3.518, 21.205], [-5.02, 4.465, 21.214], [-5.566, 7.291, 21.284], [2.578, 4.471, 21.28], [-1.214, 11.059, 21.209], [-0.139, 5.412, 21.275], [6.938, 8.236, 21.218], [-2.854, 6.336, 21.284], [4.209, 9.183, 21.206], [1.492, 10.119, 21.201], [6.322, 6.446, 23.468], [3.611, 7.388, 23.468], [1.959, 2.65, 23.5], [0.883, 8.322, 23.477], [-0.752, 3.594, 23.488], [-1.837, 9.273, 23.464], [-3.475, 4.53, 23.499], [-6.192, 5.47, 23.504], [-3.988, 7.454, 23.477], [4.164, 4.638, 23.469], [-8.339, 3.668, 23.461], [1.447, 5.574, 23.476], [-0.191, 0.844, 23.465], [-1.272, 6.512, 23.477], [-2.905, 1.788, 23.46], [-5.627, 2.721, 23.463], [-5.559, 7.308, 25.708], [2.596, 4.483, 25.708], [-1.209, 11.064, 25.716], [-0.125, 5.416, 25.707], [6.942, 8.249, 25.714], [-2.841, 6.361, 25.708], [4.223, 9.188, 25.713], [1.501, 10.13, 25.714], [-3.385, 9.168, 25.746], [4.764, 6.342, 25.739], [-7.737, 5.392, 25.751], [2.047, 7.283, 25.747], [0.415, 2.577, 25.754], [-0.671, 8.218, 25.741], [-2.303, 3.508, 25.749], [-5.018, 4.452, 25.755], [-4.467, 6.048, 27.982], [-7.19, 6.973, 27.963], [-0.128, 9.793, 27.965], [0.965, 4.168, 27.989], [-2.839, 10.753, 27.987], [-1.757, 5.093, 27.964], [5.304, 7.913, 27.966], [2.596, 8.872, 27.984], [-5.042, 8.8, 28.0], [3.118, 5.976, 28.001], [-9.383, 5.038, 28.014], [0.391, 6.922, 28.003], [-1.234, 2.216, 28.015], [-2.319, 7.86, 28.0], [-3.942, 3.152, 28.012], [-6.674, 4.098, 28.015]]}}], "notes_on_the_results": {"notes": ["in cells 1 and 2 the two interfaces together are rich in the semiconductor's anions, as the search could choose among a face's endings and add atoms; a real contact with fewer to draw on could have another barrier", "at electron barriers under 0.16 eV the Fermi level is inside r²SCAN's own conduction band, whose electrons may hold the barrier up", "the search could add or remove atoms at the chemical potentials given, as if from a reservoir, and the interface energy includes what that gained; had the two crystals been their only source, with pure elements left over, the same cells would give 1.36 J/m², or less if those elements reacted in turn", "the calculated gap is 0.2 to 0.4 eV narrower than the measured one"]}, "run_times": ["structure search with the learned potential PET-MAD, 2 runs (175 to 249 atoms): 1,019 to 1,509 s each on 16 vCPUs (AMD EPYC, Intel Xeon).", "r²SCAN relaxation in our DFT code, 2 runs (175 to 249 atoms): 1,808 to 3,928 s each on 60 vCPUs (Intel Xeon).", "r²SCAN single point in our DFT code (175 atoms): 327 s on 60 vCPUs (AMD EPYC).", "r²SCAN single point in our DFT code (249 atoms): 2,141 s on 60 vCPUs (Intel Xeon)."]}